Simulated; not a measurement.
{"formula": "PtAgZn2", "space_group": "P4/mmm", "property": "relaxed structure and formation energy", "method": {"name": "r²SCAN", "program": "our DFT code", "known_error": "On alloys and other crystals with few anions or none in our tests, it missed measured formation enthalpies by 0.05 eV per atom and volumes by 1.5% on average. Its competing phases and elements may have used any of our builds. Put on one zero, their energies agreed within 0.13 meV per atom in nine of ten, but about one magnetic run in fifty ended in another state."}, "notes": ["A learned potential took the relaxation's first steps, and DFT finished it. No distortion of lower symmetry was looked for, except any that an order of spins or orbitals brings, so the crystal may be unstable against one.", "The values with spin–orbit coupling rest on a further run, with no atom moved. All the others leave it out. In our tests on six compounds, our DFT code and VASP differed by 0.01 eV per atom on average in the coupling's effect on the formation energy.", "The hull is built from a list of measured and predicted phases of these elements, in the same method. Most of those were relaxed by a learned potential and then loosely by DFT, which in a few left the potential's cell as it was.", "In our tests the cohesive energies of 22 transition metals missed by 0.4 eV per atom on average, and a compound carries its elements' errors in proportion.", "The states at the Fermi level are averaged over about 0.1 eV.", "The formation energy is relative to fcc Pt, fcc Ag and hcp Zn."], "structure": {"cell": {"a": 2.84, "c": 7.39}, "sites": [["Pt", "1a", 0, 0, 0], ["Ag", "1b", 0, 0, 0.5], ["Zn", "2h", 0.5, 0.5, 0.2345]], "relaxed_in": "r²SCAN", "before_relaxation": {"source": "a calculated one from the Alexandria database", "space_group": "P4/mmm", "cell": {"a": 2.851, "c": 7.608}, "sites": [["Pt", "1a", 0, 0, 0], ["Ag", "1b", 0, 0, 0.5], ["Zn", "2h", 0.5, 0.5, 0.2332]]}}, "values": {"formation_energy_eV_per_atom": -0.333, "energy_above_hull_meV_per_atom": 51, "cohesive_energy_eV_per_atom": 3.21, "band_gap_eV": 0.0, "states_at_fermi_level_per_eV_per_atom": 0.21, "unenhanced_sommerfeld_coefficient_mJ_per_K2_per_mol_of_atoms": 0.49, "density_g_per_cm3": 12.09, "volume_Å3_per_atom": 14.9, "magnetic_order": "none", "formation_energy_with_spin_orbit_eV_per_atom": -0.318, "band_gap_with_spin_orbit_eV": 0.0, "states_at_fermi_level_with_spin_orbit_per_eV_per_atom": 0.21, "dimensions_of_bonding": 3, "is_polar": false, "nearest_neighbours_Å": {"Pt–Zn": 2.65, "Ag–Zn": 2.81}, "neighbours": {"Pt": "8 Zn at 2.65 Å and 4 Pt at 2.84 Å [cuboctahedron]", "Ag": "8 Zn at 2.81 Å and 4 Ag at 2.84 Å [cuboctahedron]", "Zn": "4 Pt at 2.65 Å, 4 Ag at 2.81 Å and 4 Zn at 2.84 Å [cuboctahedron]"}, "shortest_distances_of_other_pairs_Å": {"Pt–Ag": 3.7}, "lowest_mixture_of_other_formulas": [{"formula": "PtZn2", "space_group": "Cmcm", "share_of_atoms": 0.75, "formation_energy_eV_per_atom": -0.512, "structure_is_from": "Alexandria"}, {"formula": "Ag", "share_of_atoms": 0.25}], "energy_above_that_mixture_meV_per_atom": 51}, "notes_on_the_results": {"notes": ["Another structure of this formula, one built by analogy in space group Fm-3m, lies 13 meV per atom below the crystal. That structure has a formation energy of −0.346 eV per atom and 14.7 Å³ per atom, and is listed with 4 atoms in its primitive cell. On its own mesh of k-points, that structure's gap is zero in r²SCAN.", "No lower state came from starting with parallel spins."]}, "run_times": {"relaxation_and_ground_state": ["The learned potential PET-MAD, first guess at the structure, which DFT may not use (4 atoms): 12 s on 4 vCPUs (AMD EPYC).", "Our DFT code, r²SCAN single point, 4 runs (4 atoms): from 9 s (144 k-points, spin-polarised) to 13 s (576 k-points, spin-polarised, light settings) on 4 vCPUs (Intel Xeon), summing to 42 s.", "Our DFT code, r²SCAN relaxation (4 atoms, 600 k-points, 7 steps): 9 s on 4 vCPUs (AMD EPYC).", "Our DFT code, r²SCAN relaxation (4 atoms, 3,468 k-points, 6 steps): 19 s on 16 vCPUs (Intel Xeon).", "Our DFT code, r²SCAN single point with band energies (4 atoms, 726 k-points, bands at 333 k-points): 7 s on 4 vCPUs (AMD EPYC).", "Our DFT code, r²SCAN single point with density of states (4 atoms, 2,250 k-points): 13 s on 4 vCPUs (AMD EPYC).", "Our DFT code, r²SCAN+SOC single point with density of states (4 atoms, 2,250 k-points): 21 s on 16 vCPUs (Intel Xeon).", "Together these used 16 vCPU-minutes."]}}